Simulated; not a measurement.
{"formula": "La8Mg2Zn", "space_group": "C2/m", "property": "electric field gradients and quadrupole couplings", "method": {"name": "r²SCAN", "program": "dft", "known_error": "In our tests on 74 crystals, 83 quadrupole couplings of various elements lay typically 10% from the measured ones, and within 25% four times in five, though small ones can be far off."}, "notes": ["The gradients are for atoms at rest. Vzz is the tensor's principal value of largest size. A coupling is the size of eQVzz/h, for the isotope's tabulated quadrupole moment Q (Stone, IAEA, INDC(NDS)-0833, 2021). A site's number counts its element's sites in the structure's order."], "caution": "Some of these results are doubtful; see the notes after them.", "structure": {"cell": {"a": 17.128, "b": 5.572, "c": 9.022, "beta": 121.34}, "sites": [["La", "4i", 0.0846, 0, 0.4299], ["La", "4i", 0.1786, 0, 0.952], ["La", "4i", 0.3696, 0, 0.8245], ["La", "4i", 0.426, 0, 0.2805], ["Mg", "4i", 0.2689, 0, 0.3902], ["Zn", "2a", 0, 0, 0]], "relaxed_in": "r²SCAN", "starting_structure": "a calculated one from the Alexandria database"}, "values": {"sites": {"La1": {"Vzz_1e21_V_per_m2": 8.08, "asymmetry": 0.06, "Vzz_axis": "along b", "isotope": "139La", "quadrupole_coupling_size_MHz": 40.2, "highest_NQR_line_MHz": 8.62}, "La2": {"Vzz_1e21_V_per_m2": 16.1, "asymmetry": 0.68, "Vzz_axis": "along b", "isotope": "139La", "quadrupole_coupling_size_MHz": 80.1, "highest_NQR_line_MHz": 16.3}, "La3": {"Vzz_1e21_V_per_m2": 5.02, "asymmetry": 0.56, "Vzz_axis": "along c", "isotope": "139La", "quadrupole_coupling_size_MHz": 25.0, "highest_NQR_line_MHz": 5.18}, "La4": {"Vzz_1e21_V_per_m2": -11.8, "asymmetry": 0.28, "Vzz_axis": "towards a neighbouring Mg", "isotope": "139La", "quadrupole_coupling_size_MHz": 58.7, "highest_NQR_line_MHz": 12.5}, "Mg": {"Vzz_1e21_V_per_m2": 0.15, "asymmetry": 0.82, "isotope": "25Mg", "quadrupole_coupling_size_MHz": 0.713, "highest_NQR_line_MHz": 0.194}, "Zn": {"Vzz_1e21_V_per_m2": 0.88, "asymmetry": 0.49, "isotope": "67Zn", "quadrupole_coupling_size_MHz": 2.6, "highest_NQR_line_MHz": 0.749}}}, "ground_state": {"method": "r²SCAN", "program": "dft", "energy_above_hull_meV_per_atom": 47, "magnetic_order": "none"}, "notes_on_the_results": {"notes": ["At Mg and Zn, a coarser mesh of k-points may change the gradient by up to a quarter, or by 0.04 × 10²¹ V/m² where it is small.", "Where the asymmetry is near 1, Vzz's sign and axis say little."]}, "run_times": {"this_property": ["r²SCAN single point with electric field gradients, 2 runs (11 atoms): 14 s (240 k-points) and 26 s (560 k-points) on 16 vCPUs (AMD EPYC)."]}}